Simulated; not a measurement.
{"formula": "Ta4AuGaC2", "space_group": "P-6m2", "property": "plasma frequency and Fermi velocity", "method": {"name": "r²SCAN", "program": "The DFT code and BoltzTraP2 26.3.1", "known_error": "In our tests on 28 metals, its plasma frequencies missed the measured ones by 13% in the median and were mostly too high, most of all in the magnets Fe and FeSn, at 1.7 and 2.6 times the measured."}, "notes": ["BoltzTraP2 interpolated the bands from 144 irreducible k-points. The sums over the Fermi surface are at 300 K, without spin–orbit coupling. The plasma frequency is Drude's, unscreened. All electrons are taken to have one mean free path λ, which isn't calculated. Correlations that make electrons heavier are left out."], "values": {"plasma_frequency_eV": 3.95, "rms_fermi_velocity_1e5_m_per_s": 4.99, "resistivity_times_mean_free_path_1e-16_ohm_m2": 17.0, "lowest_plasma_frequency_eV": 1.88, "highest_plasma_frequency_eV": 4.64, "resistivity_times_mean_free_path_along_best_axis_1e-16_ohm_m2": 12.3, "resistivity_times_mean_free_path_along_worst_axis_1e-16_ohm_m2": 73.3}, "structure": {"cell": {"a": 3.135, "c": 13.602}, "sites": [["Ta", "2g", 0, 0, 0.3416], ["Ta", "2h", "1/3", "2/3", 0.1647], ["Au", "1a", 0, 0, 0], ["Ga", "1d", "1/3", "2/3", 0.5], ["C", "2i", "2/3", "1/3", 0.2517]], "relaxed_in": "r²SCAN", "starting_structure": "a calculated one from the Open Quantum Materials Database"}, "ground_state": {"method": "r²SCAN", "program": "dft", "energy_above_hull_meV_per_atom": 37, "magnetic_order": "none"}, "notes_on_the_results": {"notes": ["The plasma frequency is 4.64 eV in the ab plane and 1.88 along c, with a root mean square of 3.95. On their own k-mesh, these sums have 0.35 states per eV and atom at the Fermi level.", "The resistivity times λ is 12.3 × 10⁻¹⁶ Ω m² in the ab plane and 73.3 along c, with a harmonic mean of 17.0."]}, "run_times": {"this_property": ["r²SCAN single point with band energies, 2 runs (8 atoms, 441 k-points): 21 s (bands at 81 k-points) and 28 s (bands at 144 k-points) on 4 vCPUs (AMD EPYC).", "r²SCAN single point with band energies (8 atoms, 441 k-points, bands at 320 k-points): 12 s on 16 vCPUs (AMD EPYC).", "BoltzTraP2, band interpolation and Boltzmann transport, 2 runs (8 atoms): 5 s (4 bands, 81 irreducible k-points) and 6 s (5 bands, 144 irreducible k-points) on 4 vCPUs (AMD EPYC).", "Together these used 7.2 vCPU-minutes."]}}